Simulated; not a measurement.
{"formula": "C30H37NO6", "space_group": "P1", "property": "electric field gradients and quadrupole couplings", "method": {"name": "r²SCAN+rVV10", "program": "dft", "known_error": "In our tests on 74 crystals, 83 quadrupole couplings of various elements lay typically 10% from the measured ones, and within 25% four times in five, though small ones can be far off."}, "notes": ["The gradients are for atoms at rest. Vzz is the tensor's principal value of largest size. A coupling is the size of eQVzz/h, for the isotope's tabulated quadrupole moment Q (Stone, IAEA, INDC(NDS)-0833, 2021). A site's number counts its element's sites in the structure's order.", "Our tests had no ²H, and no ¹⁴N in a molecule. Where water or a CH₃, NH₃ or NH₄ group turns, a measured coupling is an average, and can be far smaller.", "The remaining notes are on the crystal's structure and ground state.", "In a crystal of molecules, the gap in r²SCAN+rVV10 was typically 35 to 45% narrower than by G₀W₀ in our tests."], "caution": "Some of these results are doubtful; see the notes after them.", "values": {"sites": {"C1": {"Vzz_1e21_V_per_m2": 3.49, "asymmetry": 0.1}, "C2": {"Vzz_1e21_V_per_m2": 1.91, "asymmetry": 0.37}, "C3": {"Vzz_1e21_V_per_m2": 2.88, "asymmetry": 0.17}, "C4": {"Vzz_1e21_V_per_m2": -0.42, "asymmetry": 0.94}, "C5": {"Vzz_1e21_V_per_m2": 2.1, "asymmetry": 0.38}, "C6": {"Vzz_1e21_V_per_m2": 0.74, "asymmetry": 0.27}, "C7": {"Vzz_1e21_V_per_m2": 2.6, "asymmetry": 0.25}, "C8": {"Vzz_1e21_V_per_m2": -0.57, "asymmetry": 0.48}, "C9": {"Vzz_1e21_V_per_m2": 3.06, "asymmetry": 0.06}, "C10": {"Vzz_1e21_V_per_m2": 3.45, "asymmetry": 0.01}, "C11": {"Vzz_1e21_V_per_m2": 3.91, "asymmetry": 0.2}, "C12": {"Vzz_1e21_V_per_m2": 3.63, "asymmetry": 0.13}, "C13": {"Vzz_1e21_V_per_m2": 0.83, "asymmetry": 0.83}, "C14": {"Vzz_1e21_V_per_m2": 2.42, "asymmetry": 0.28}, "C15": {"Vzz_1e21_V_per_m2": -0.42, "asymmetry": 0.86}, "C16": {"Vzz_1e21_V_per_m2": -1.2, "asymmetry": 0.17}, "C17": {"Vzz_1e21_V_per_m2": 4.39, "asymmetry": 0.33}, "C18": {"Vzz_1e21_V_per_m2": 0.49, "asymmetry": 0.5}, "C19": {"Vzz_1e21_V_per_m2": -0.59, "asymmetry": 0.15}, "C20": {"Vzz_1e21_V_per_m2": 3.78, "asymmetry": 0.02}, "C21": {"Vzz_1e21_V_per_m2": -3.31, "asymmetry": 0.96}, "C22": {"Vzz_1e21_V_per_m2": -3.52, "asymmetry": 0.92}, "C23": {"Vzz_1e21_V_per_m2": 5.0, "asymmetry": 0.09}, "C24": {"Vzz_1e21_V_per_m2": -0.78, "asymmetry": 0.36}, "C25": {"Vzz_1e21_V_per_m2": 2.22, "asymmetry": 0.65}, "C26": {"Vzz_1e21_V_per_m2": 0.93, "asymmetry": 0.83}, "C27": {"Vzz_1e21_V_per_m2": 3.23, "asymmetry": 0.13}, "C28": {"Vzz_1e21_V_per_m2": -0.52, "asymmetry": 0.74}, "C29": {"Vzz_1e21_V_per_m2": -0.36, "asymmetry": 0.8}, "C30": {"Vzz_1e21_V_per_m2": -0.67, "asymmetry": 0.96}, "H1": {"Vzz_1e21_V_per_m2": 2.7, "asymmetry": 0.02, "isotope": "2H", "quadrupole_coupling_size_MHz": 0.187, "highest_NQR_line_MHz": 0.141}, "H2": {"Vzz_1e21_V_per_m2": 2.67, "asymmetry": 0.02, "isotope": "2H", "quadrupole_coupling_size_MHz": 0.184, "highest_NQR_line_MHz": 0.139}, "H3": {"Vzz_1e21_V_per_m2": 2.91, "asymmetry": 0.07, "isotope": "2H", "quadrupole_coupling_size_MHz": 0.201, "highest_NQR_line_MHz": 0.154}, "H4": {"Vzz_1e21_V_per_m2": 2.78, "asymmetry": 0.03, "isotope": "2H", "quadrupole_coupling_size_MHz": 0.192, "highest_NQR_line_MHz": 0.145}, "H5": {"Vzz_1e21_V_per_m2": 2.5, "asymmetry": 0.06, "isotope": "2H", "quadrupole_coupling_size_MHz": 0.173, "highest_NQR_line_MHz": 0.132}, "H6": {"Vzz_1e21_V_per_m2": 2.66, "asymmetry": 0.02, "isotope": "2H", "quadrupole_coupling_size_MHz": 0.184, "highest_NQR_line_MHz": 0.139}, "H7": {"Vzz_1e21_V_per_m2": 2.89, "asymmetry": 0.06, "isotope": "2H", "quadrupole_coupling_size_MHz": 0.2, "highest_NQR_line_MHz": 0.153}, "H8": {"Vzz_1e21_V_per_m2": 2.61, "asymmetry": 0.05, "isotope": "2H", "quadrupole_coupling_size_MHz": 0.18, "highest_NQR_line_MHz": 0.138}, "H9": {"Vzz_1e21_V_per_m2": 2.72, "asymmetry": 0.02, "isotope": "2H", "quadrupole_coupling_size_MHz": 0.188, "highest_NQR_line_MHz": 0.142}, "H10": {"Vzz_1e21_V_per_m2": 2.75, "asymmetry": 0.06, "isotope": "2H", "quadrupole_coupling_size_MHz": 0.19, "highest_NQR_line_MHz": 0.146}, "H11": {"Vzz_1e21_V_per_m2": 3.5, "asymmetry": 0.16, "isotope": "2H", "quadrupole_coupling_size_MHz": 0.242, "highest_NQR_line_MHz": 0.191}, "H12": {"Vzz_1e21_V_per_m2": 2.74, "asymmetry": 0.01, "isotope": "2H", "quadrupole_coupling_size_MHz": 0.189, "highest_NQR_line_MHz": 0.142}, "H13": {"Vzz_1e21_V_per_m2": 2.75, "asymmetry": 0.02, "isotope": "2H", "quadrupole_coupling_size_MHz": 0.19, "highest_NQR_line_MHz": 0.143}, "H14": {"Vzz_1e21_V_per_m2": 2.61, "asymmetry": 0.04, "isotope": "2H", "quadrupole_coupling_size_MHz": 0.18, "highest_NQR_line_MHz": 0.137}, "H15": {"Vzz_1e21_V_per_m2": 2.76, "asymmetry": 0.02, "isotope": "2H", "quadrupole_coupling_size_MHz": 0.191, "highest_NQR_line_MHz": 0.144}, "H16": {"Vzz_1e21_V_per_m2": 2.7, "asymmetry": 0.09, "isotope": "2H", "quadrupole_coupling_size_MHz": 0.186, "highest_NQR_line_MHz": 0.144}, "H17": {"Vzz_1e21_V_per_m2": 2.65, "asymmetry": 0.08, "isotope": "2H", "quadrupole_coupling_size_MHz": 0.183, "highest_NQR_line_MHz": 0.141}, "H18": {"Vzz_1e21_V_per_m2": 2.76, "asymmetry": 0.02, "isotope": "2H", "quadrupole_coupling_size_MHz": 0.191, "highest_NQR_line_MHz": 0.144}, "H19": {"Vzz_1e21_V_per_m2": 2.78, "asymmetry": 0.01, "isotope": "2H", "quadrupole_coupling_size_MHz": 0.192, "highest_NQR_line_MHz": 0.144}, "H20": {"Vzz_1e21_V_per_m2": 2.82, "asymmetry": 0.02, "isotope": "2H", "quadrupole_coupling_size_MHz": 0.195, "highest_NQR_line_MHz": 0.147}, "H21": {"Vzz_1e21_V_per_m2": 2.73, "asymmetry": 0.02, "isotope": "2H", "quadrupole_coupling_size_MHz": 0.188, "highest_NQR_line_MHz": 0.142}, "H22": {"Vzz_1e21_V_per_m2": 2.75, "asymmetry": 0.09, "isotope": "2H", "quadrupole_coupling_size_MHz": 0.19, "highest_NQR_line_MHz": 0.146}, "H23": {"Vzz_1e21_V_per_m2": 2.67, "asymmetry": 0.09, "isotope": "2H", "quadrupole_coupling_size_MHz": 0.185, "highest_NQR_line_MHz": 0.143}, "H24": {"Vzz_1e21_V_per_m2": 2.78, "asymmetry": 0.01, "isotope": "2H", "quadrupole_coupling_size_MHz": 0.192, "highest_NQR_line_MHz": 0.144}, "H25": {"Vzz_1e21_V_per_m2": 2.73, "asymmetry": 0.01, "isotope": "2H", "quadrupole_coupling_size_MHz": 0.188, "highest_NQR_line_MHz": 0.142}, "H26": {"Vzz_1e21_V_per_m2": 2.83, "asymmetry": 0.08, "isotope": "2H", "quadrupole_coupling_size_MHz": 0.196, "highest_NQR_line_MHz": 0.151}, "H27": {"Vzz_1e21_V_per_m2": 2.72, "asymmetry": 0.01, "isotope": "2H", "quadrupole_coupling_size_MHz": 0.188, "highest_NQR_line_MHz": 0.142}, "H28": {"Vzz_1e21_V_per_m2": 2.9, "asymmetry": 0.05, "isotope": "2H", "quadrupole_coupling_size_MHz": 0.2, "highest_NQR_line_MHz": 0.153}, "H29": {"Vzz_1e21_V_per_m2": 2.76, "asymmetry": 0.04, "isotope": "2H", "quadrupole_coupling_size_MHz": 0.19, "highest_NQR_line_MHz": 0.145}, "H30": {"Vzz_1e21_V_per_m2": 2.76, "asymmetry": 0.09, "isotope": "2H", "quadrupole_coupling_size_MHz": 0.191, "highest_NQR_line_MHz": 0.148}, "H31": {"Vzz_1e21_V_per_m2": 2.76, "asymmetry": 0.0, "isotope": "2H", "quadrupole_coupling_size_MHz": 0.191, "highest_NQR_line_MHz": 0.143}, "H32": {"Vzz_1e21_V_per_m2": 2.77, "asymmetry": 0.01, "isotope": "2H", "quadrupole_coupling_size_MHz": 0.191, "highest_NQR_line_MHz": 0.144}, "H33": {"Vzz_1e21_V_per_m2": 2.79, "asymmetry": 0.02, "isotope": "2H", "quadrupole_coupling_size_MHz": 0.193, "highest_NQR_line_MHz": 0.146}, "H34": {"Vzz_1e21_V_per_m2": 2.74, "asymmetry": 0.01, "isotope": "2H", "quadrupole_coupling_size_MHz": 0.19, "highest_NQR_line_MHz": 0.143}, "H35": {"Vzz_1e21_V_per_m2": 2.73, "asymmetry": 0.04, "isotope": "2H", "quadrupole_coupling_size_MHz": 0.189, "highest_NQR_line_MHz": 0.143}, "H36": {"Vzz_1e21_V_per_m2": 2.66, "asymmetry": 0.04, "isotope": "2H", "quadrupole_coupling_size_MHz": 0.184, "highest_NQR_line_MHz": 0.14}, "H37": {"Vzz_1e21_V_per_m2": 2.59, "asymmetry": 0.02, "isotope": "2H", "quadrupole_coupling_size_MHz": 0.179, "highest_NQR_line_MHz": 0.135}, "O1": {"Vzz_1e21_V_per_m2": -16.2, "asymmetry": 0.96, "isotope": "17O", "quadrupole_coupling_size_MHz": 10.0, "highest_NQR_line_MHz": 2.67}, "O2": {"Vzz_1e21_V_per_m2": -18.9, "asymmetry": 0.95, "isotope": "17O", "quadrupole_coupling_size_MHz": 11.7, "highest_NQR_line_MHz": 3.11}, "O3": {"Vzz_1e21_V_per_m2": -14.2, "asymmetry": 0.21, "isotope": "17O", "quadrupole_coupling_size_MHz": 8.78, "highest_NQR_line_MHz": 2.61}, "O4": {"Vzz_1e21_V_per_m2": 15.5, "asymmetry": 0.34, "isotope": "17O", "quadrupole_coupling_size_MHz": 9.6, "highest_NQR_line_MHz": 2.82}, "O5": {"Vzz_1e21_V_per_m2": 16.1, "asymmetry": 0.58, "isotope": "17O", "quadrupole_coupling_size_MHz": 9.99, "highest_NQR_line_MHz": 2.83}, "O6": {"Vzz_1e21_V_per_m2": -14.1, "asymmetry": 0.07, "isotope": "17O", "quadrupole_coupling_size_MHz": 8.75, "highest_NQR_line_MHz": 2.62}, "N": {"Vzz_1e21_V_per_m2": -11.2, "asymmetry": 0.18, "Vzz_axis": "at 71° to its shortest bond (to C)", "isotope": "14N", "quadrupole_coupling_size_MHz": 5.55, "highest_NQR_line_MHz": 4.41}}}, "structure": {"cell": {"a": 8.192, "b": 8.656, "c": 10.362, "alpha": 78.39, "beta": 67.97, "gamma": 61.96}, "sites": [["C", "1a", 0, 0, 0], ["C", "1a", -0.0015, 0.4451, 0.8515], ["C", "1a", 0.0637, 0.7477, 0.2129], ["C", "1a", 0.0633, 0.3386, 0.5019], ["C", "1a", 0.0681, 0.4235, 0.6153], ["C", "1a", 0.1084, 0.5597, 0.8192], ["C", "1a", 0.125, 0.6442, 0.6689], ["C", "1a", 0.1336, 0.0531, 0.3479], ["C", "1a", 0.1724, 0.8462, 0.9756], ["C", "1a", 0.2061, 0.7205, 0.0821], ["C", "1a", 0.2102, 0.5035, 0.5641], ["C", "1a", 0.2535, 0.157, 0.2875], ["C", "1a", 0.2669, 0.2343, 0.4013], ["C", "1a", 0.2969, 0.1926, 0.7592], ["C", "1a", 0.3081, 0.4471, 0.8388], ["C", "1a", 0.3559, 0.4653, 0.4413], ["C", "1a", 0.3827, 0.3438, 0.3408], ["C", "1a", 0.4174, 0.0319, 0.6698], ["C", "1a", 0.4239, 0.2809, 0.7543], ["C", "1a", 0.4655, 0.0054, 0.0767], ["C", "1a", 0.5, 0.5379, 0.3983], ["C", "1a", 0.6778, 0.1939, 0.1583], ["C", "1a", 0.7202, 0.6178, 0.2123], ["C", "1a", 0.7993, 0.5431, 0.8323], ["C", "1a", 0.8605, 0.029, 0.1327], ["C", "1a", 0.8638, 0.5863, 0.6769], ["C", "1a", 0.8915, 0.901, 0.2384], ["C", "1a", 0.9196, 0.738, 0.655], ["C", "1a", 0.9302, 0.1631, 0.4436], ["C", "1a", 0.9447, 0.2325, 0.5607], ["H", "1a", 0.0142, 0.1228, 0.6254], ["H", "1a", 0.0261, 0.6701, 0.8895], ["H", "1a", 0.0874, 0.651, 0.2967], ["H", "1a", 0.1252, 0.0037, 0.2629], ["H", "1a", 0.1869, 0.2647, 0.2183], ["H", "1a", 0.2111, 0.9397, 0.4069], ["H", "1a", 0.2799, 0.8234, 0.8724], ["H", "1a", 0.2529, 0.1435, 0.8667], ["H", "1a", 0.2838, 0.4123, 0.95], ["H", "1a", 0.3424, 0.6018, 0.063], ["H", "1a", 0.347, 0.6989, 0.6014], ["H", "1a", 0.326, 0.9813, 0.6556], ["H", "1a", 0.3485, 0.1228, 0.4581], ["H", "1a", 0.3512, 0.4178, 0.2474], ["H", "1a", 0.3934, 0.5223, 0.8117], ["H", "1a", 0.3852, 0.1233, 0.0228], ["H", "1a", 0.4123, 0.9076, 0.0855], ["H", "1a", 0.4952, 0.3101, 0.6464], ["H", "1a", 0.5096, 0.0575, 0.5683], ["H", "1a", 0.5159, 0.9293, 0.722], ["H", "1a", 0.5422, 0.187, 0.7947], ["H", "1a", 0.6207, 0.9535, 0.0152], ["H", "1a", 0.659, 0.7484, 0.2505], ["H", "1a", 0.702, 0.661, 0.8937], ["H", "1a", 0.7289, 0.4556, 0.8594], ["H", "1a", 0.7647, 0.6207, 0.0995], ["H", "1a", 0.7601, 0.6082, 0.6254], ["H", "1a", 0.7804, 0.9229, 0.34], ["H", "1a", 0.7992, 0.3151, 0.6284], ["H", "1a", 0.8438, 0.5295, 0.2484], ["H", "1a", 0.8207, 0.8401, 0.7317], ["H", "1a", 0.8498, 0.2723, 0.3835], ["H", "1a", 0.8463, 0.0861, 0.486], ["H", "1a", 0.9302, 0.7997, 0.551], ["H", "1a", 0.9724, 0.0983, 0.9173], ["H", "1a", 0.9957, 0.3787, 0.9538], ["H", "1a", 0.9846, 0.4498, 0.4411], ["O", "1a", 0.2055, 0.763, 0.6434], ["O", "1a", 0.4482, 0.0469, 0.2076], ["O", "1a", 0.5548, 0.5758, 0.4774], ["O", "1a", 0.5732, 0.5539, 0.2603], ["O", "1a", 0.5879, 0.2212, 0.296], ["O", "1a", 0.6187, 0.2919, 0.0677], ["N", "1a", 0.102, 0.3126, 0.7438]], "relaxed_in": "r²SCAN+rVV10", "starting_structure": "a measured one from the Crystallography Open Database"}, "ground_state": {"method": "r²SCAN+rVV10", "program": "dft", "energy_above_hull_meV_per_atom": 168, "magnetic_order": "none"}, "notes_on_the_results": {"notes": ["By Löwdin's projections, N's p orbital along the axis of Vzz holds 1.68 electrons, and the two across it 1.12 each on average. These counts move charge from anions to cations, so they compare only between sites with like neighbours, and to about 0.03 electron. In our tests such counts followed large changes of a gradient, but not always those of about 10%.", "Where the asymmetry is near 1, Vzz's sign and axis say little.", "The remaining notes are on the crystal's structure and ground state.", "Its volume ends 5% smaller than in the measured structure from which it began. The calculation leaves out thermal and zero-point expansion."]}, "run_times": {"this_property": ["r²SCAN+rVV10 single point with electric field gradients (74 atoms, 75 k-points): 61 s on 16 vCPUs (AMD EPYC).", "r²SCAN+rVV10 single point (74 atoms, 75 k-points): 71 s on 16 vCPUs (AMD EPYC).", "Together these used 35 vCPU-minutes."]}}